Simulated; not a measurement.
{"material": "amorphous Sc₂Ti₂O₇ on monolayer MoS₂", "family": "amorphous insulators on monolayer channels", "design": {"channel": "MoS2", "host": "Ti", "guest": "Sc", "share": 0.5, "nitrogen": 0}, "what": "one cell of amorphous Sc₂Ti₂O₇", "formula": "Sc20Ti20O70", "method": "Quenched from the melt with the learned potential PET-MAD, which also gave the vibrations, and relaxed with its cell in r²SCAN (our DFT code). The gap with vibrations is from one snapshot, so its difference from the gap at rest is noisy. A gap is at Γ. It passes over one filled level for every 20 anions, and up to as many empty ones that are spread over fewer than ten atoms. The optical permittivity is from r²SCAN in VASP.", "check_against_measurements": {"summary": "This method failed its check, against 20 barriers for holes by photoemission on MoS₂ and WS₂ of one or more layers. A change of insulator was 1.31 eV off (root mean square), where 0.5 was allowed and predicting no change gives 1.28. The values were 1.0 eV off, and the worst, one each of TiO₂ and ZnO, 2.5 eV. Three changes of channel on silica were 0.95 eV off, against 0.57. Six conduction edges by internal photoemission were from 0.4 eV too low to 1.4 eV too high. These figures are from before hydrogen was tethered to the anions in the melt. The channel's gap, which the barrier for electrons subtracts, is unchecked, as are the density, the permittivity and the bonds.", "properties": {}}, "caveats": ["By our own rule, a cell is partly crystallised if its cations' strongest Bragg peak is over half a perfect crystal's. Glassy ones have 0.15 to 0.4 of it, and some lie between.", "The hybrid's gaps of these glasses can miss those of real films by about 2 eV either way. Silica's is 9.9 eV against a measured 8.9 (Afanas'ev and Stesmans, 2000)."], "quench_ps": 14.1, "partly_crystallised": false, "density_g_cm3": 3.386, "optical_permittivity_zz": 4.167, "gap_ev": {"r2scan": 3.385, "hse06": 4.586, "dielectric_dependent_pbe0": 5.259, "dielectric_dependent_pbe0_with_vibrations": 5.293}, "cations": {"Sc": {"anions_around": 6.3, "median_bond_angstrom": 2.143}, "Ti": {"anions_around": 5.2, "median_bond_angstrom": 1.912}}, "largest_force_left_ev_angstrom": 0.162, "structure_from_learned_potential": {"lattice_angstrom": [[11.557, 0.0, 0.0], [0.0, 11.557, 0.0], [0.0, 0.0, 11.557]], "sites_fractional": [["O", 0.6078, 0.0922, 0.5374], ["Ti", 0.674, 0.6135, 0.9539], ["O", 0.7266, 0.4875, 0.2006], ["O", 0.7056, 0.8948, 0.424], ["O", 0.5055, 0.2358, 0.7284], ["Ti", 0.5443, 0.4552, 0.4149], ["Ti", 0.862, 0.4961, 0.0815], ["Ti", 0.8163, 0.2994, 0.9213], ["Ti", 0.3616, 0.2038, 0.0202], ["O", 0.5412, 0.7473, 0.2402], ["Sc", 0.4759, 0.2293, 0.3112], ["O", 0.2221, 0.4434, 0.8802], ["O", 0.7273, 0.4632, 0.9801], ["O", 0.2096, 0.2211, 0.0685], ["O", 0.841, 0.6381, 0.3665], ["O", 0.3044, 0.3032, 0.3245], ["Sc", 0.3275, 0.326, 0.744], ["O", 0.3457, 0.6228, 0.0048], ["O", 0.3431, 0.8969, 0.2766], ["O", 0.4569, 0.8392, 0.0459], ["Sc", 0.7871, 0.5159, 0.4899], ["Sc", 0.7797, 0.9884, 0.2622], ["Sc", 0.6175, 0.3924, 0.7335], ["O", 0.4232, 0.3551, 0.0246], ["O", 0.6406, 0.5687, 0.8068], ["O", 0.5853, 0.0059, 0.84], ["O", 0.9798, 0.8007, 0.5703], ["Sc", 0.6485, 0.1044, 0.9752], ["O", 0.3394, 0.6496, 0.2368], ["O", 0.7812, 0.8169, 0.2078], ["Ti", 0.5733, 0.9851, 0.4391], ["Sc", 0.8535, 0.8029, 0.4464], ["O", 0.1414, 0.8942, 0.3987], ["O", 0.505, 0.3042, 0.4724], ["O", 0.7378, 0.9922, 0.0763], ["Ti", 0.4584, 0.1831, 0.5701], ["O", 0.8439, 0.1997, 0.3399], ["Sc", 0.6286, 0.6577, 0.6585], ["O", 0.3034, 0.6722, 0.72], ["O", 0.5867, 0.0294, 0.2767], ["Sc", 0.2978, 0.9708, 0.4355], ["O", 0.6319, 0.2643, 0.2146], ["O", 0.7752, 0.3407, 0.7822], ["O", 0.3751, 0.143, 0.1857], ["Ti", 0.2208, 0.2066, 0.2369], ["Sc", 0.2059, 0.7744, 0.2749], ["Sc", 0.9122, 0.0568, 0.0051], ["Sc", 0.0939, 0.445, 0.54], ["O", 0.9193, 0.9362, 0.361], ["O", 0.0036, 0.644, 0.7932], ["O", 0.1097, 0.6312, 0.5982], ["Ti", 0.9816, 0.2766, 0.3686], ["O", 0.4555, 0.8768, 0.4846], ["Sc", 0.4537, 0.9757, 0.1721], ["Ti", 0.0473, 0.9745, 0.2704], ["O", 0.2197, 0.4521, 0.1361], ["O", 0.6651, 0.7835, 0.9471], ["O", 0.7881, 0.6835, 0.5945], ["O", 0.8682, 0.3378, 0.139], ["O", 0.0745, 0.2804, 0.2374], ["O", 0.6071, 0.6068, 0.3976], ["O", 0.6543, 0.2738, 0.9847], ["O", 0.9115, 0.4209, 0.3681], ["Ti", 0.4447, 0.6966, 0.1182], ["Sc", 0.1654, 0.5835, 0.7733], ["O", 0.3261, 0.1839, 0.8624], ["O", 0.4426, 0.462, 0.7163], ["O", 0.472, 0.6792, 0.5795], ["O", 0.9331, 0.5055, 0.5878], ["O", 0.4173, 0.0993, 0.4226], ["Ti", 0.9949, 0.5688, 0.3183], ["O", 0.1675, 0.0852, 0.317], ["Sc", 0.5968, 0.3994, 0.0973], ["Ti", 0.1429, 0.78, 0.5185], ["O", 0.487, 0.4256, 0.2694], ["O", 0.9395, 0.0505, 0.1763], ["Ti", 0.7648, 0.3267, 0.273], ["O", 0.3826, 0.9204, 0.8343], ["O", 0.2342, 0.8823, 0.596], ["O", 0.5611, 0.5895, 0.0665], ["O", 0.0523, 0.2807, 0.5022], ["Ti", 0.3036, 0.4743, 0.0102], ["O", 0.9127, 0.8838, 0.9745], ["O", 0.315, 0.2364, 0.6048], ["Sc", 0.0501, 0.3265, 0.0641], ["O", 0.943, 0.4335, 0.9623], ["Ti", 0.5274, 0.8648, 0.8862], ["O", 0.6969, 0.3909, 0.4043], ["O", 0.1064, 0.8729, 0.1744], ["O", 0.9777, 0.215, 0.9657], ["O", 0.3903, 0.5174, 0.4572], ["O", 0.273, 0.7188, 0.4411], ["Ti", 0.4347, 0.0724, 0.7997], ["Sc", 0.6969, 0.6591, 0.2511], ["Ti", 0.9523, 0.6576, 0.6503], ["Sc", 0.4461, 0.7116, 0.3968], ["O", 0.2279, 0.4576, 0.6538], ["Sc", 0.2925, 0.4782, 0.302], ["O", 0.1327, 0.491, 0.3778], ["O", 0.6405, 0.4879, 0.5929], ["O", 0.0577, 0.7041, 0.3562], ["O", 0.4146, 0.032, 0.6537], ["O", 0.5428, 0.7863, 0.7546], ["Ti", 0.7926, 0.8293, 0.0457], ["Sc", 0.3909, 0.8331, 0.6615], ["O", 0.7971, 0.1352, 0.8996], ["O", 0.8044, 0.656, 0.0498], ["Ti", 0.3673, 0.5592, 0.6208], ["O", 0.4684, 0.0827, 0.0069], ["O", 0.9899, 0.5523, 0.1664]]}, "structure_after_r2scan": {"lattice_angstrom": [[11.506, -0.153, 0.713], [-0.153, 11.416, 0.26], [0.713, 0.26, 11.165]], "sites_fractional": [["O", 0.6021, 0.1005, 0.5241], ["Ti", 0.706, 0.63, 0.9135], ["O", 0.7468, 0.4803, 0.1807], ["O", 0.7104, 0.9028, 0.413], ["O", 0.5197, 0.2128, 0.7253], ["Ti", 0.5349, 0.4527, 0.4247], ["Ti", 0.881, 0.503, 0.0537], ["Ti", 0.8112, 0.344, 0.8664], ["Ti", 0.3844, 0.2143, 0.0326], ["O", 0.5529, 0.7561, 0.2529], ["Sc", 0.4847, 0.23, 0.3183], ["O", 0.1948, 0.4346, 0.9293], ["O", 0.7466, 0.4754, 0.9608], ["O", 0.2299, 0.2362, 0.087], ["O", 0.8466, 0.6201, 0.3336], ["O", 0.2964, 0.3044, 0.3549], ["Sc", 0.2281, 0.2879, 0.7982], ["O", 0.3802, 0.6308, 0.0126], ["O", 0.3561, 0.8951, 0.3006], ["O", 0.4826, 0.8492, 0.0578], ["Sc", 0.77, 0.5021, 0.473], ["Sc", 0.7899, 0.0041, 0.2524], ["Sc", 0.5829, 0.3777, 0.7548], ["O", 0.4397, 0.3711, 0.0186], ["O", 0.6, 0.5573, 0.8269], ["O", 0.6142, 0.0146, 0.8363], ["O", 0.9584, 0.7823, 0.5401], ["Sc", 0.6786, 0.1224, 0.9599], ["O", 0.3524, 0.6539, 0.2594], ["O", 0.7978, 0.8228, 0.1978], ["Ti", 0.5728, 0.9847, 0.4415], ["Sc", 0.8483, 0.7912, 0.4077], ["O", 0.1383, 0.879, 0.418], ["O", 0.4813, 0.3025, 0.4839], ["O", 0.7694, 0.0118, 0.0627], ["Ti", 0.4341, 0.1765, 0.587], ["O", 0.8281, 0.1792, 0.3152], ["Sc", 0.6079, 0.6441, 0.661], ["O", 0.2656, 0.6354, 0.7637], ["O", 0.5911, 0.0407, 0.2746], ["Sc", 0.2878, 0.968, 0.4544], ["O", 0.6393, 0.2647, 0.1792], ["O", 0.7716, 0.3724, 0.7261], ["O", 0.3832, 0.1524, 0.2001], ["Ti", 0.2248, 0.2172, 0.2594], ["Sc", 0.2158, 0.7772, 0.2873], ["Sc", 0.9581, 0.0838, 0.9724], ["Sc", 0.0636, 0.4181, 0.5501], ["O", 0.928, 0.9405, 0.3375], ["O", 0.814, 0.6669, 0.7849], ["O", 0.0553, 0.6557, 0.6819], ["Ti", 0.9576, 0.2557, 0.3718], ["O", 0.4506, 0.8691, 0.504], ["Sc", 0.4669, 0.9823, 0.1779], ["Ti", 0.068, 0.9867, 0.2517], ["O", 0.2497, 0.4624, 0.1575], ["O", 0.6909, 0.7987, 0.945], ["O", 0.7609, 0.6722, 0.5541], ["O", 0.8866, 0.3298, 0.101], ["O", 0.0741, 0.2816, 0.2476], ["O", 0.6097, 0.6004, 0.3937], ["O", 0.6469, 0.2965, 0.9245], ["O", 0.8976, 0.3995, 0.3538], ["Ti", 0.4696, 0.7008, 0.1301], ["Sc", 0.1112, 0.5488, 0.8121], ["O", 0.3369, 0.1748, 0.887], ["O", 0.3973, 0.4286, 0.7514], ["O", 0.4477, 0.6674, 0.6092], ["O", 0.92, 0.514, 0.5621], ["O", 0.4074, 0.0984, 0.4387], ["Ti", 0.0034, 0.5527, 0.2933], ["O", 0.1662, 0.0841, 0.338], ["Sc", 0.6006, 0.4159, 0.0855], ["Ti", 0.133, 0.7754, 0.5566], ["O", 0.4903, 0.4235, 0.2703], ["O", 0.9898, 0.0714, 0.1427], ["Ti", 0.7675, 0.3205, 0.2462], ["O", 0.4037, 0.9122, 0.863], ["O", 0.2276, 0.8756, 0.6244], ["O", 0.5948, 0.6048, 0.0829], ["O", 0.0087, 0.2609, 0.5148], ["Ti", 0.3201, 0.4866, 0.0119], ["O", 0.9469, 0.9086, 0.9475], ["O", 0.2888, 0.2158, 0.6489], ["Sc", 0.0757, 0.3283, 0.0566], ["O", 0.9578, 0.4565, 0.8996], ["Ti", 0.554, 0.8678, 0.8848], ["O", 0.6815, 0.3745, 0.3863], ["O", 0.1581, 0.8916, 0.1682], ["O", 0.0822, 0.2203, 0.9144], ["O", 0.3817, 0.5149, 0.4763], ["O", 0.2469, 0.6975, 0.472], ["Ti", 0.4547, 0.0747, 0.8162], ["Sc", 0.7036, 0.657, 0.2256], ["Ti", 0.9013, 0.6565, 0.6381], ["Sc", 0.442, 0.709, 0.4152], ["O", 0.1731, 0.4389, 0.6828], ["Sc", 0.2972, 0.4816, 0.3244], ["O", 0.1204, 0.4863, 0.3881], ["O", 0.6104, 0.4746, 0.5936], ["O", 0.0597, 0.6933, 0.2945], ["O", 0.4133, 0.0223, 0.6756], ["O", 0.5596, 0.7929, 0.7463], ["Ti", 0.8203, 0.8433, 0.0293], ["Sc", 0.3888, 0.8348, 0.6904], ["O", 0.8412, 0.1843, 0.8889], ["O", 0.8332, 0.6638, 0.0377], ["Ti", 0.339, 0.5368, 0.6575], ["O", 0.4958, 0.096, 0.0109], ["O", 0.0151, 0.5176, 0.1314]]}, "run_times": ["r²SCAN and HSE06 on the channel in our DFT code, 2 runs (3 to 12 atoms): 8 to 30 s each on 16 vCPUs (AMD EPYC, Intel Xeon).", "melt, quench and vibrations of the glass with PET-MAD, 6 runs (110 atoms): 2,311 to 3,301 s each on 4 vCPUs (AMD EPYC).", "r²SCAN relaxation of the glass in our DFT code, 6 runs (110 atoms): 186 to 826 s each on 16 vCPUs (AMD EPYC, Intel Xeon).", "levels of the glass in our DFT code, once with HSE06 and twice with dielectric-dependent PBE0, 6 runs (110 atoms): 238 to 871 s each on 16 vCPUs (AMD EPYC, Intel Xeon).", "melt and quench of the film with PET-MAD, 16 runs (133 atoms): 945 to 2,440 s each on 4 vCPUs (AMD EPYC, Intel Xeon).", "relaxation of the sheet on the film with PET-MAD and D3, 16 runs (169 atoms): 344 to 1,598 s each on 4 vCPUs (AMD EPYC, Intel Xeon).", "r²SCAN+rVV10 relaxation of the stack in our DFT code, 16 runs (169 atoms): 71 to 302 s each on 16 vCPUs (AMD EPYC, Intel Xeon)."]}